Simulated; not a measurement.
{"material": "amorphous SiO₂/largely crystalline HfO₂ with an oxide layer of 50% B and 50% Ce", "family": "dipole layers between amorphous silica and largely crystalline hafnia", "design": {"dopant": "B", "codopant": "Ce", "share": 50}, "added_cations_1e14_per_cm2": {"B": 3.63, "Ce": 3.63}, "method": "Learned potentials made this structure. NEP89 quenched the two films, and PET-MAD relaxed them, and then, with every mass set to 25 u, melted the middle of the stack at 5000 K, held it at 3200 K for 4.5 ps, cooled it to 1400 K in 9 ps and then to 100 K, and relaxed it. r²SCAN at 500 eV (PAW, Γ point, dipole correction) then relaxed it for up to 12 steps, towards 0.12 eV/Å. Atoms tagged 0 stayed where the potentials put them, and those tagged 2 moved as one body. The undoped stacks' and crystalline oxides' values were calculated beforehand in the DFT code, with the same PAW files. A threshold shift is the vacuum step of a blank, which is the same stack with a layer of HfO₂, less this stack's.", "check_against_measurements": "This method missed its check: for six elements, differences between mean shifts were 0.32 V off, where 0.25 was allowed and predicting no change gives 0.44. That supports a large change's direction, and not its size. The other quantities are unchecked. No measured shift was compared for B. No measured shift was compared for Ce.", "limits": "There is no silicon channel, gate metal or fixed charge, and the layer was put at the interface by hand. The potentials have no explicit long-range electrostatics. PET-MAD's energies favour large dipoles more than r²SCAN's do, so it probably exaggerates differences between layers. The slab's free faces can set its gap. The melt's height is fixed by an assumed volume for each oxide, which the added thickness mostly repeats.", "note": "This is one small glass. Its step scatters from glass to glass by 0.6 to 1.2 V, depending on the layer, so only the mean of many is a prediction. A state's shares are as the DFT code divides it among the atoms, and another division would give other shares.", "zero_of_the_shifts": "The blank only adds HfO₂ to HfO₂, which should shift nothing, yet its vacuum step lies 0.26 ± 0.05 V from that of the stack with no layer, for an unknown cause. So the zero of these shifts is unsure by about that much, and those from the blank were mostly more negative than the measured ones.", "threshold_shift_of_all_cells_V": {"mean": -0.518, "standard_error": 0.064, "cells": 124, "mean_from_the_stack_with_no_layer": -0.257}, "r2SCAN": {"vacuum_step_hafnia_less_silica_eV": -0.792, "slab_gap_eV": 0.876, "highest_filled_state_shares": {"O": 0.96, "Si": 0.0, "Hf": 0.04, "B": 0.0, "Ce": 0.0}, "lowest_empty_state_shares": {"O": 0.03, "Si": 0.0, "Hf": 0.0, "B": 0.0, "Ce": 0.97}, "threshold_shift_V": -1.066, "largest_force_left_eV_per_angstrom": 0.113, "dopants": {"B": {"effective_coordination_number": 2.9, "oxygen_bond_angstrom": 1.364, "share_of_its_oxygens_on_Si": 0.27, "share_of_its_oxygens_on_Hf": 0.64}, "Ce": {"effective_coordination_number": 5.16, "oxygen_bond_angstrom": 2.244, "share_of_its_oxygens_on_Si": 0.41, "share_of_its_oxygens_on_Hf": 0.68}}, "Si_O_Si_bridges": 41, "oxygens_on_one_Si": 14, "O_O_bonds": 0}, "structure_from_the_learned_potentials": {"cell_angstrom": [10.5, 10.5, 29.0], "elements": "O O Si O Si O O O O O Si Si O O O O O O O Si O O Si O O O O O Si O O O O Si O Si O Si O O Si O O O Si O O O Si O Si Si Si Si Si O O O O O O O O O Si Si Si Si O Si O Si Hf O O O Hf Hf O O O O O O Hf Hf O O O O O O O O O O O O O O O Hf Hf O O Hf Hf O O Hf Hf O O O Hf O O Hf Hf Hf O Hf O O O O O Hf O O Hf Hf O Hf O O O O Hf Hf O O Hf Hf B O Ce O O O O O O O B Ce Ce O Ce B O O O O B O", "tags": "0001001101111000001110110011010100000101011001001011111111001111100000001122122121212221211112212222221121111222212211221121211222112111121211121111111111111111111111", "positions_angstrom": [[3.497, 2.172, 6.215], [4.709, 10.22, 8.542], [0.591, 2.062, 8.577], [7.376, 2.514, 9.273], [2.102, 1.363, 6.225], [1.678, 7.81, 5.117], [0.518, 2.428, 10.165], [1.81, 2.418, 12.196], [9.574, 1.588, 8.233], [8.785, 0.371, 10.353], [6.891, 3.999, 9.668], [0.468, 3.205, 11.624], [5.58, 4.045, 10.666], [1.025, 2.388, 5.56], [9.637, 4.157, 6.308], [4.038, 8.484, 5.769], [7.383, 0.137, 8.184], [5.687, 0.768, 6.375], [7.408, 9.012, 11.719], [4.188, 5.12, 16.22], [9.951, 6.466, 10.437], [10.448, 8.305, 8.85], [4.61, 1.008, 9.554], [8.066, 4.506, 10.646], [1.365, 6.654, 7.498], [8.922, 6.267, 7.929], [7.77, 7.686, 9.642], [2.425, 7.848, 9.759], [2.509, 8.99, 5.875], [0.696, 7.597, 12.47], [2.26, 10.498, 5.35], [3.228, 1.067, 10.415], [4.19, 7.248, 8.146], [8.236, 1.189, 9.052], [9.948, 6.637, 5.582], [6.011, 10.142, 7.516], [7.526, 5.428, 5.888], [3.965, 7.271, 9.73], [5.747, 3.474, 6.29], [7.64, 0.935, 12.586], [4.978, 2.168, 6.83], [9.284, 5.845, 12.947], [9.701, 2.848, 12.563], [4.911, 2.234, 8.473], [9.001, 5.64, 6.437], [6.631, 6.5, 11.882], [5.216, 6.1, 6.25], [1.629, 1.094, 7.774], [0.675, 9.197, 12.811], [0.963, 3.523, 7.937], [6.739, 7.782, 10.913], [9.258, 7.2, 9.198], [6.004, 1.005, 12.321], [2.382, 0.901, 11.801], [10.483, 6.195, 11.924], [5.201, 8.096, 10.417], [4.899, 3.794, 15.568], [1.426, 10.106, 11.656], [6.573, 4.87, 8.343], [2.074, 9.091, 7.428], [5.565, 2.432, 12.906], [5.752, 0.916, 10.708], [9.654, 9.851, 12.765], [3.14, 0.768, 13.219], [8.422, 10.242, 11.781], [6.244, 4.941, 6.736], [4.938, 7.596, 6.778], [1.471, 7.997, 8.423], [6.199, 8.6, 7.05], [1.042, 6.544, 5.899], [1.518, 5.007, 5.615], [0.704, 3.779, 6.335], [6.728, 9.117, 19.72], [5.098, 3.339, 19.646], [6.405, 6.606, 22.068], [9.905, 4.083, 21.878], [6.008, 1.647, 19.514], [8.155, 5.491, 22.36], [8.151, 9.37, 23.814], [6.502, 8.006, 14.882], [6.405, 4.082, 21.876], [7.309, 7.298, 19.921], [2.904, 6.606, 22.069], [2.623, 6.658, 18.73], [4.654, 5.492, 22.36], [1.153, 0.243, 22.346], [8.158, 6.931, 23.88], [4.477, 1.297, 15.213], [9.904, 1.363, 22.06], [1.743, 3.574, 18.397], [7.046, 0.557, 15.422], [1.809, 2.238, 15.33], [4.655, 5.794, 20.29], [4.652, 9.371, 23.817], [4.655, 6.93, 23.883], [9.984, 3.804, 15.348], [6.402, 9.334, 21.864], [4.653, 4.117, 23.829], [9.905, 6.608, 22.058], [4.652, 1.675, 23.874], [9.905, 9.337, 21.862], [6.405, 8.081, 23.45], [6.104, 2.165, 16.295], [4.914, 0.021, 20.056], [2.904, 9.332, 21.863], [5.67, 9.776, 14.913], [10.193, 4.091, 19.568], [1.19, 5.223, 20.312], [3.958, 9.477, 16.02], [1.153, 5.491, 22.358], [9.905, 8.079, 23.445], [1.155, 4.117, 23.83], [1.154, 1.675, 23.876], [9.526, 2.322, 19.314], [2.904, 8.08, 23.451], [2.904, 1.358, 22.058], [2.063, 0.216, 17.302], [2.552, 0.341, 15.244], [9.904, 2.824, 23.458], [6.404, 2.824, 23.456], [8.435, 9.092, 18.489], [8.96, 7.134, 18.761], [8.153, 4.117, 23.832], [4.792, 1.293, 17.822], [2.903, 4.082, 21.875], [0.402, 7.54, 18.714], [5.564, 8.758, 18.158], [4.653, 0.242, 22.344], [1.15, 6.93, 23.88], [6.404, 1.358, 22.062], [8.322, 4.713, 16.263], [3.009, 4.839, 19.505], [8.154, 1.675, 23.878], [4.063, 9.948, 18.054], [7.123, 5.708, 14.862], [7.74, 0.388, 20.176], [7.572, 3.099, 15.004], [1.153, 9.37, 23.816], [1.151, 3.814, 16.496], [8.154, 0.245, 22.345], [2.28, 8.99, 18.789], [8.577, 5.255, 19.927], [9.08, 0.636, 18.411], [2.904, 2.824, 23.454], [1.447, 10.097, 18.368], [6.952, 3.86, 17.419], [3.683, 3.064, 13.812], [3.966, 5.787, 10.351], [1.26, 9.616, 14.267], [7.84, 6.368, 17.368], [4.939, 6.416, 15.615], [5.43, 10.183, 13.036], [9.672, 1.088, 16.487], [0.41, 10.476, 19.058], [6.208, 6.721, 15.138], [9.225, 1.747, 14.605], [7.526, 4.732, 12.688], [4.318, 5.024, 17.807], [6.304, 5.192, 19.14], [1.734, 7.633, 18.786], [4.097, 4.636, 12.414], [2.619, 4.96, 15.734], [7.219, 1.421, 17.923], [10.017, 4.817, 17.628], [4.545, 4.847, 11.148], [0.853, 4.8, 11.738]]}, "structure_after_r2SCAN": {"cell_angstrom": [10.5, 10.5, 29.0], "elements": "O O Si O Si O O O O O Si Si O O O O O O O Si O O Si O O O O O Si O O O O Si O Si O Si O O Si O O O Si O O O Si O Si Si Si Si Si O O O O O O O O O Si Si Si Si O Si O Si Hf O O O Hf Hf O O O O O O Hf Hf O O O O O O O O O O O O O O O Hf Hf O O Hf Hf O O Hf Hf O O O Hf O O Hf Hf Hf O Hf O O O O O Hf O O Hf Hf O Hf O O O O Hf Hf O O Hf Hf B O Ce O O O O O O O B Ce Ce O Ce B O O O O B O", "tags": "0001001101111000001110110011010100000101011001001011111111001111100000001122122121212221211112212222221121111222212211221121211222112111121211121111111111111111111111", "positions_angstrom": [[3.497, 2.172, 6.215], [4.709, 10.22, 8.542], [0.591, 2.062, 8.577], [7.374, 2.505, 9.292], [2.102, 1.363, 6.225], [1.678, 7.81, 5.117], [0.556, 2.42, 10.159], [1.786, 2.383, 12.231], [9.574, 1.588, 8.233], [8.813, 0.346, 10.326], [6.912, 4.004, 9.654], [0.496, 3.209, 11.597], [5.618, 4.05, 10.658], [1.025, 2.388, 5.56], [9.637, 4.157, 6.308], [4.038, 8.484, 5.769], [7.383, 0.137, 8.184], [5.687, 0.768, 6.375], [7.458, 8.973, 11.723], [4.371, 5.1, 16.113], [9.958, 6.467, 10.44], [10.448, 8.305, 8.85], [4.622, 1.008, 9.548], [8.107, 4.522, 10.598], [1.365, 6.654, 7.498], [8.922, 6.267, 7.929], [7.77, 7.675, 9.631], [2.429, 7.842, 9.758], [2.509, 8.99, 5.875], [0.733, 7.587, 12.457], [2.26, 10.498, 5.35], [3.236, 1.124, 10.392], [4.19, 7.248, 8.146], [8.236, 1.189, 9.052], [9.948, 6.637, 5.582], [6.011, 10.142, 7.516], [7.526, 5.428, 5.888], [3.972, 7.275, 9.728], [5.747, 3.474, 6.29], [7.693, 0.916, 12.545], [4.978, 2.168, 6.83], [9.342, 5.795, 12.95], [9.693, 2.872, 12.485], [4.911, 2.234, 8.473], [9.001, 5.64, 6.437], [6.652, 6.466, 11.86], [5.216, 6.1, 6.25], [1.629, 1.094, 7.774], [0.736, 9.188, 12.779], [0.963, 3.523, 7.937], [6.751, 7.761, 10.909], [9.262, 7.198, 9.196], [6.053, 0.983, 12.306], [2.412, 0.902, 11.778], [10.512, 6.183, 11.914], [5.21, 8.094, 10.426], [5.1, 3.812, 15.412], [1.485, 10.09, 11.619], [6.573, 4.87, 8.343], [2.074, 9.091, 7.428], [5.657, 2.433, 12.86], [5.759, 0.879, 10.702], [9.717, 9.852, 12.723], [3.237, 0.768, 13.156], [8.46, 10.211, 11.752], [6.244, 4.941, 6.736], [4.938, 7.596, 6.778], [1.471, 7.997, 8.423], [6.199, 8.6, 7.05], [1.042, 6.544, 5.899], [1.518, 5.007, 5.615], [0.704, 3.779, 6.335], [6.953, 9.134, 19.574], [5.315, 3.351, 19.569], [6.659, 6.661, 21.914], [10.159, 4.138, 21.725], [6.234, 1.669, 19.409], [8.408, 5.545, 22.207], [8.404, 9.424, 23.66], [6.676, 7.993, 14.799], [6.659, 4.136, 21.723], [7.457, 7.281, 19.681], [3.158, 6.66, 21.916], [2.848, 6.621, 18.493], [4.908, 5.546, 22.206], [1.407, 0.298, 22.192], [8.412, 6.986, 23.727], [4.611, 1.299, 15.154], [10.158, 1.417, 21.906], [1.944, 3.545, 18.311], [7.208, 0.574, 15.359], [1.993, 2.211, 15.266], [4.869, 5.841, 20.128], [4.906, 9.425, 23.664], [4.908, 6.985, 23.73], [10.175, 3.713, 15.233], [6.655, 9.388, 21.711], [4.906, 4.172, 23.676], [10.158, 6.663, 21.905], [4.906, 1.73, 23.721], [10.158, 9.391, 21.709], [6.659, 8.135, 23.297], [6.265, 2.192, 16.201], [5.135, 0.038, 19.929], [3.158, 9.386, 21.71], [5.841, 9.754, 14.908], [10.44, 4.114, 19.466], [1.429, 5.28, 20.156], [4.112, 9.468, 15.959], [1.407, 5.546, 22.205], [10.158, 8.133, 23.292], [1.409, 4.172, 23.677], [1.408, 1.729, 23.723], [9.8, 2.332, 19.212], [3.158, 8.134, 23.297], [3.157, 1.412, 21.905], [2.252, 0.25, 17.242], [2.708, 0.298, 15.193], [10.158, 2.879, 23.304], [6.658, 2.878, 23.303], [8.661, 9.119, 18.383], [9.188, 7.161, 18.586], [8.407, 4.171, 23.679], [5.012, 1.317, 17.715], [3.156, 4.136, 21.721], [0.628, 7.502, 18.413], [5.809, 8.855, 17.977], [4.906, 0.296, 22.191], [1.403, 6.984, 23.727], [6.658, 1.413, 21.908], [8.538, 4.722, 16.122], [3.236, 4.833, 19.379], [8.408, 1.729, 23.725], [4.258, 9.978, 18.005], [7.231, 5.679, 14.757], [7.965, 0.426, 20.031], [7.744, 3.1, 14.883], [1.406, 9.424, 23.663], [1.324, 3.771, 16.43], [8.408, 0.299, 22.191], [2.478, 8.952, 18.645], [8.821, 5.306, 19.772], [9.298, 0.665, 18.32], [3.158, 2.878, 23.301], [1.639, 10.065, 18.267], [7.151, 3.931, 17.282], [3.755, 3.04, 13.778], [3.995, 5.78, 10.321], [1.339, 9.626, 14.221], [8.165, 6.432, 17.131], [5.08, 6.431, 15.529], [5.508, 10.161, 13.048], [9.888, 1.07, 16.383], [0.594, 10.422, 18.958], [6.35, 6.714, 15.036], [9.354, 1.71, 14.512], [7.561, 4.671, 12.651], [4.533, 4.941, 17.689], [6.535, 5.203, 19.057], [1.956, 7.595, 18.55], [4.135, 4.64, 12.392], [2.802, 4.891, 15.636], [7.452, 1.515, 17.816], [10.222, 4.758, 17.495], [4.582, 4.858, 11.128], [0.9, 4.796, 11.703]]}, "run_times": ["melt and quench of 2 cells with the learned potential PET-MAD, 64 runs (166 atoms): 3,548 to 6,232 s each on 4 vCPUs (AMD EPYC, Intel Xeon).", "r²SCAN relaxation, 127 runs (166 atoms): 503 to 9,206 s each on 16 vCPUs (AMD EPYC, Intel Xeon).", "HSE06 single point, 4 runs (166 atoms): 653 to 1,732 s each on 16 vCPUs (AMD EPYC, Intel Xeon)."]}